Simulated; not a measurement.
{"formula": "C7H9FO3", "space_group": "P2_12_12_1", "property": "spin–orbit splittings at the band edges", "method": {"name": "r²SCAN with spin–orbit coupling", "program": "dft", "known_error": "In our tests on 11 semiconductors with no atom heavier than tellurium, r²SCAN's split-off energies were typically 5% under the measured ones (in Carrier and Wei, arXiv:cond-mat/0403409), while its gaps are usually too narrow, and its spin splittings have had only one test against measurement (Sakano et al., arXiv:1205.3005)."}, "notes": ["The bands, and so the gap, were made self-consistent with spin–orbit coupling, with no atom moved.", "Coordinates of k are in the reciprocal axes of the conventional cell.", "The remaining notes are on the crystal's structure and ground state.", "In a crystal of molecules, the gap in r²SCAN+rVV10 was typically 35 to 45% narrower than by G₀W₀ in our tests."], "structure": {"cell": {"a": 4.435, "b": 10.518, "c": 15.406}, "sites": [["C", "4a", 0.1003, 0.1186, 0.4105], ["C", "4a", 0.1008, 0.1338, 0.2504], ["C", "4a", 0.174, 0.2054, 0.3333], ["C", "4a", 0.1726, 0.0563, 0.824], ["C", "4a", 0.2087, 0.9849, 0.7447], ["C", "4a", 0.1837, 0.0791, 0.9841], ["C", "4a", 0.2534, 0.9915, 0.4027], ["H", "4a", -0.0055, 0.6705, 0.8331], ["H", "4a", 0.0106, 0.2321, 0.5075], ["H", "4a", 0.0343, 0.291, 0.3375], ["H", "4a", 0.017, 0.028, 0.0232], ["H", "4a", 0.1173, 0.9173, 0.5259], ["H", "4a", 0.1379, 0.6068, 0.2495], ["H", "4a", 0.0666, 0.149, 0.8187], ["H", "4a", 0.1446, 0.6014, 0.0901], ["H", "4a", 0.1017, 0.1748, 0.9707], ["O", "4a", 0.0172, 0.7637, 0.8349], ["O", "4a", 0.0925, 0.0164, 0.6752], ["O", "4a", 0.182, 0.1783, 0.4895], ["F", "4a", 0.1501, 0.2104, 0.1784]], "relaxed_in": "r²SCAN+rVV10", "starting_structure": "a measured one from the Crystallography Open Database"}, "values": {"r²SCAN_gap_without_the_coupling_eV": 3.48, "r²SCAN_gap_with_the_coupling_eV": 3.48, "valence_top_at": "zone-boundary point k = (0.5, 0.5, 0)", "conduction_bottom_at": "Γ", "valence_spin_splitting_meV": 0, "conduction_spin_splitting_meV": 0, "conduction_spin_splitting_coefficient_α_eV_Å": "under 0.05"}, "ground_state": {"method": "r²SCAN+rVV10", "program": "dft", "energy_above_hull_meV_per_atom": 240, "magnetic_order": "none"}, "notes_on_the_results": {"notes": ["Without the coupling, neither edge is a threefold level that lies clear of the other bands, so no split-off energy is given.", "Spins at the valence edge: the band's two branches lie within 1 meV of each other. At the zone-boundary point k = (0.5, 0.5, 0) the level is fourfold, or nearly, so no one linear coefficient describes it.", "Spins at the conduction edge: the band's two branches lie within 1 meV of each other. Near Γ they have no splitting that is linear in k, or one with a coefficient under 0.05 eV Å.", "The remaining notes are on the crystal's structure and ground state.", "Its volume ends 8% smaller than in the measured structure from which it began. The calculation leaves out thermal and zero-point expansion."]}, "run_times": {"this_property": ["r²SCAN single point, 2 runs (80 atoms): 17 s (16 k-points) and 32 s (60 k-points) on 16 vCPUs (Intel Xeon).", "r²SCAN single point with band energies, 2 runs (80 atoms, 16 k-points): 36 s (bands at 37 k-points) and 36 s (bands at 15 k-points) on 16 vCPUs (Intel Xeon).", "r²SCAN+SOC single point with band energies (80 atoms, 16 k-points, with a search for the band edges over many further k-points): 5.1 min on 16 vCPUs (Intel Xeon).", "Together these used 1.9 vCPU-hours."]}}